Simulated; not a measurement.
{"formula": "Sn4As3", "space_group": "R-3m", "property": "the optical frequencies, with the atoms that move in each", "method": {"name": "lattice dynamics at Γ, starting from the crystal as relaxed in BEEF-vdW", "program": "VASP 6.6.1", "run_in": "BEEF-vdW", "as_run": ["VASP calculated the vibrations at Γ from displacements in BEEF-vdW, for the relaxed crystal."], "in_general": "The harmonic frequencies at the zone centre of the primitive cell are calculated in the ground state's own method and magnetic order, for a metal or an insulator. They leave out the longitudinal shift, anharmonicity and the rest of the zone, so they can't show that a crystal is stable. Against 15 or more crystals' measurements, r²SCAN's and HSE06's highest frequency was typically 2 or 3% off, more if soft. Our DFT code gives the force constants, or VASP the forces on displaced atoms, from which our own scripts take them. The scripts impose the crystal's symmetry and the acoustic sum rule, and find the modes."}, "notes": ["VASP calculated the vibrations at Γ from displacements in BEEF-vdW, for the relaxed crystal."], "structure": {"cell": {"a": 4.189, "c": 37.699}, "sites": [["Sn", "6c", 0, 0, 0.1338], ["Sn", "6c", 0, 0, 0.2901], ["As", "3a", 0, 0, 0], ["As", "6c", 0, 0, 0.4299]], "relaxed_in": "BEEF-vdW", "starting_structure": "a calculated one from the Materials Project"}, "values": {"lowest_optical_vibration_at_Γ_in_cm⁻¹": 29, "highest_vibration_at_Γ_without_the_longitudinal_shift_in_cm⁻¹": 162}, "notes_on_the_results": {"notes": ["Optical vibrations at Γ in cm⁻¹, each with the element that has the largest share of its kinetic energy: 29 (×2, 78% Sn), 43 (×2, 68% Sn), 53 (70% Sn), 68 (63% Sn), 70 (×2, 96% Sn), 105 (×2, 80% As), 110 (75% As), 118 (90% Sn), 139 (×2, 64% As), 147 (×2, 67% As), 156 (53% As), 162 (63% As).", "Each element's frequency in cm⁻¹, if one of its atoms moved in every primitive cell, all in step, with the other atoms held, as a root mean square over sites and directions: Sn 86 and As 113. The root mean square of all the frequencies at Γ, with the three acoustic ones as zero, is 98 cm⁻¹."]}, "run_times": {"this_calculation": ["VASP, BEEF-vdW forces in one displaced cell for Γ phonons, 7 runs (7 atoms, 578 k-points): 4.4 to 8.2 min each on 16 vCPUs (AMD EPYC), summing to 46 min."]}}